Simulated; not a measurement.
{"molecule": "Rh(N2)", "what": "How (dinitrogen)rhodium ionises, takes up an electron and breaks into ions, in the gas", "formula": "N2Rh", "ligands": {"N2": "dinitrogen"}, "about": "Each species is calculated as one molecule in vacuum, in its lowest form found. Molecules are chosen to fill series, and some have never been made.", "series": ["The ions of M(N2), in the gas", "The ions of RhL (L neutral), in the gas", "Ions by the loss of N2 from M(N2), in the gas", "Ions by the loss of L from RhL (L neutral), in the gas"], "method": {"program": "PySCF 2.15.1, with density fitting. Our own code converges most of its orbitals, by direct minimisation, moves the atoms, and does some of its sums in a faster order.", "structures": "Relaxed in ωB97X-D3(BJ) and def2-TZVP (def2-SVP on C and H past 12 atoms), with core potentials beyond Kr, and with diffuse s and p functions for an anion. Differences of its forces gave the harmonic vibrations. Hirshfeld's charges and spins rest on spherical, spin-restricted Hartree–Fock atoms in their ground configurations, with fractional fillings.", "search": "A neutral's shapes, conformers and spins were searched with the learned potential OrbMol-v2, and then with DFT. Each ion was relaxed in its likely spins, first in def2-SVP, from the neutral's structure, from forms that the potential proposed and, with up to 8 atoms, from stretched and bent ones. It's the lowest form that any start reached, even if its bonds changed. Other isomers weren't searched for, and may lie lower.", "energies": "Differences of single points on those structures, with all electrons and scalar relativity (X2C), in x2c-TZVPPall with diffuse s, p and d functions (on H, x2c-TZVPall with a diffuse s). Each electronic state is the lowest found in ωB97X-D3(BJ), and the other methods start from it. Open shells are unrestricted, and so is a singlet where that was found to lower it. The main method is ωB97M-V, whose VV10 term is added after convergence, and B2GP-PLYP is a double hybrid. Each species has the spin that is lowest in ωB97M-V, unless all three other functionals put another lower. PBE0, and r²SCAN more so, tend to spread a hole or an extra electron too widely, which makes such ions too stable. An anion counts only if it holds its electron, in ωB97M-V and at its own structure, since the energy of one that doesn't depends on the basis.", "CCSD(T)": "On BHandHLYP's determinant of the same state, in x2c-QZVPPall with diffuse s to f functions (on H, x2c-TZVPPall with diffuse s and p). The empty orbitals are cut to the natural ones with fillings over about 10⁻⁴, and MP2 adds the rest. The valence is correlated, with the outer core of groups 1 to 12 and the filled d shell of groups 13 and 14. It isn't extrapolated to a complete basis.", "shared_terms": "Every method's value includes the same spin–orbit shift, from two-component X2C with Boettger's screening, in a split-valence basis, with 30% exact and 70% non-collinear Slater exchange, whose spin part is scaled where a transition metal's spin would otherwise change. In tests that scaling itself lowered a state by up to 0.14 eV (2% of an ionisation energy), and which states had it isn't recorded. The shift can also miss much of a degenerate level's lowering, which matters most in small radicals of heavy metals. Adiabatic values and thresholds are for 0 K, with the same unscaled zero-point energies. Vertical ones have none. An affinity is positive where the anion lies below the neutral.", "neutrals_whose_search_was_refined_in_PBE0-D3(BJ)_in_dft": ["N2"]}, "checks_against_measurements": ["On 24 measured vertical ionisation energies of transition metals' compounds (d⁰ and d¹⁰ halides and oxides, metallocenes and two carbonyls), ωB97M-V is off by a mean of 0.22 eV (2.3%), which passes the limit of 5% that was set beforehand, as do its trends. It had no case like this one, so this counts as unchecked.", "On 23 measured adiabatic ionisation energies of transition metals' compounds (small oxides, carbonyls, Cp compounds and three monofluorides), ωB97M-V is off by a mean of 0.22 eV (2.9%), which passes the limit of 5% that was set beforehand, as do its trends. It had no case like this one, so this counts as unchecked.", "On 36 measured adiabatic electron affinities of transition metals' compounds (mostly oxides and carbonyls, with only two halides), ωB97M-V is off by a mean of 0.20 eV (9.8%), which passes the limit of 12% that was set beforehand, as do its trends. It had no case like this one, so this counts as unchecked.", "On 14 measured vertical detachment energies (two thirds of them of metal halides' closed-shell anions), ωB97M-V is off by a mean of 0.13 eV (2.7%), but that is too few to judge. It gave no value for 1 more. Its mean signed error is -2.0%, and its largest is 0.22 eV. Its differences between related molecules are 17% off, and 5 of the 5 that are clearly not zero have the right sign. The other methods' mean errors are PBE0-D3(BJ) 11.1% on 14, r²SCAN-D4 15.0% on 14, B2GP-PLYP-D3(BJ) 5.4% on 14, CCSD(T) 1.2% on 14.", "On 16 measured thresholds of dissociative ionisation (of halomethanes, three hydrides and three carbonyls), ωB97M-V is off by a mean of 0.25 eV (2.1%), which passes the limit of 3% that was set beforehand, as do its trends. It had no case like this one, so this counts as unchecked.", "Vertical affinities and the other thresholds have no check of their own."], "check_of_the_search": "120 of these molecules, of up to 25 atoms, were drawn at random and calculated again from other starts, with twice the search. Of 63 main-group ones, 59 kept their ionisation energies and adiabatic affinity within 0.05 eV (about 0.5% of an ionisation energy), and in 1 a value changed by over 0.2 eV or only one search found the ion. Of 57 with a transition metal, 54 kept their ionisation energies and adiabatic affinity within 0.05 eV (about 0.5% of an ionisation energy), and in none a value changed by over 0.2 eV or only one search found the ion.", "check_in_a_second_code": "Psi4 1.11 repeated ωB97M-V's single points for 56 small molecules drawn at random, from its own first guess and with no search for the electronic state. Of 99 adiabatic ionisation energies and affinities, 88 agree within 0.02 eV (about 0.2% of an ionisation energy, or 1% of an affinity), and 9 differ by over 0.1 eV. In 8 of those Psi4's total energies are the higher, as they would be if it stopped in a higher state. The median difference is 0.3 meV. ", "doubts": ["One determinant may give only part of the spin–orbit lowering of the free Rh, so thresholds that produce it may be too high.", "One determinant may give only part of the spin–orbit lowering of the free Rh⁺, so thresholds that produce it may be too high.", "One determinant may give only part of the spin–orbit lowering of the free Rh⁻, so thresholds that produce it may be too high.", "Some of these results are doubtful; see the notes after them."], "ionisation": {"vertical_ionisation_energy": {"eV": {"ωB97M-V": 7.36, "PBE0-D3(BJ)": 7.41, "r²SCAN-D4": 7.54, "B2GP-PLYP-D3(BJ)": 7.51, "CCSD(T)": 7.42}, "agreement": "They agree on its sign, and span 0.18 eV (2% of ωB97M-V's).", "of_which_eV": {"spin–orbit": 0.01}}, "adiabatic_ionisation_energy": {"eV": {"ωB97M-V": 7.2, "PBE0-D3(BJ)": 7.37, "r²SCAN-D4": 7.57, "B2GP-PLYP-D3(BJ)": 7.41, "CCSD(T)": 7.31}, "agreement": "They agree on its sign, and span 0.37 eV (5% of ωB97M-V's).", "of_which_eV": {"zero-point": 0.0, "spin–orbit": 0.01}}, "the_ion's_relaxation_from_the_neutral's_structure_in_ωB97M-V_eV": -0.16, "the_orbital_that_is_emptied_in_ωB97M-V": {"percent_on": {"Rh 4d": 71, "Rh 5s": 23}, "rms_radius_Å": 1.3, "without_that_electron_it_is_a": "triplet"}}, "attachment": {"vertical_electron_affinity": {"eV": {"ωB97M-V": 0.33, "PBE0-D3(BJ)": 0.7, "r²SCAN-D4": 0.95, "B2GP-PLYP-D3(BJ)": 0.56, "CCSD(T)": 0.71}, "agreement": "They agree on its sign, and span 0.62 eV (188% of ωB97M-V's).", "of_which_eV": {"spin–orbit": -0.07}}, "adiabatic_electron_affinity": {"eV": {"ωB97M-V": 0.45, "PBE0-D3(BJ)": 0.88, "r²SCAN-D4": 1.22, "B2GP-PLYP-D3(BJ)": 1.21, "CCSD(T)": 1.13}, "agreement": "They agree on its sign, and span 0.77 eV (171% of ωB97M-V's).", "of_which_eV": {"zero-point": 0.0, "spin–orbit": -0.07}}, "anion's_vertical_detachment_energy": {"eV": {"ωB97M-V": 0.63, "PBE0-D3(BJ)": 0.94, "r²SCAN-D4": 1.21, "B2GP-PLYP-D3(BJ)": 1.22, "CCSD(T)": 1.19}, "agreement": "They agree on its sign, and span 0.59 eV (94% of ωB97M-V's).", "of_which_eV": {"spin–orbit": -0.07}}, "the_ion's_relaxation_from_the_neutral's_structure_in_ωB97M-V_eV": -0.13, "the_extra_electron's_orbital_in_the_relaxed_anion_in_ωB97M-V": {"percent_on": {"Rh 4d": 99}, "rms_radius_Å": 1.0, "without_that_electron_it_is_a": "doublet"}}, "breaking": {"a_threshold_is": "The least energy that an electron has to bring, for two parts at rest in their lowest forms. An ion can appear later than that, since no barrier or rate of breaking is calculated, and attachment happens only at the molecule's resonances, which aren't calculated either. A negative threshold means that the step gives out energy. To break a bond into neutrals or an ion pair, an electron usually has to excite the molecule first, which can take several eV more than the energy given. Only the breaks that are listed were calculated, and another, such as one within a ligand or the loss of H2 or HX, may need less.", "breaks": [{"parts": [{"species": "Rh", "name": "rhodium atom", "spins": {"Rh": "quartet", "Rh⁺": "triplet", "Rh⁻": "triplet"}, "in_ωB97M-V_eV": {"adiabatic ionisation energy": 7.11, "adiabatic electron affinity": 1.0}}, {"species": "N2", "name": "nitrogen", "spins": {"N2": "singlet", "N2⁺": "doublet"}, "in_ωB97M-V_eV": {"adiabatic ionisation energy": 15.95}, "notes": ["No form of N2⁻ was found that holds its electron and lies less than 1 eV above N2, in ωB97X-D3(BJ) and without zero-point energy."]}], "thresholds": [{"bond dissociation energy at 0 K": "Rh(N2) → Rh + N2", "eV": {"ωB97M-V": 0.96, "PBE0-D3(BJ)": 0.88, "r²SCAN-D4": 1.03, "B2GP-PLYP-D3(BJ)": 0.99, "CCSD(T)": 0.82}, "agreement": "They agree on its sign, and span 0.21 eV (22% of ωB97M-V's).", "of_which_eV": {"zero-point": -0.05, "spin–orbit": 0.01}}, {"dissociative ionisation": "e⁻ + Rh(N2) → Rh⁺ + N2 + 2 e⁻", "eV": {"ωB97M-V": 8.07, "PBE0-D3(BJ)": 8.4, "r²SCAN-D4": 8.73, "B2GP-PLYP-D3(BJ)": 8.38, "CCSD(T)": 8.26}, "agreement": "They agree on its sign, and span 0.66 eV (8% of ωB97M-V's).", "of_which_eV": {"zero-point": -0.05, "spin–orbit": 0.0}, "dissociation_energy_of_Rh(N2)⁺_into_these_in_ωB97M-V_eV": 0.87}, {"dissociative ionisation": "e⁻ + Rh(N2) → Rh + N2⁺ + 2 e⁻", "eV": {"ωB97M-V": 16.92, "PBE0-D3(BJ)": 16.61, "r²SCAN-D4": 16.59, "B2GP-PLYP-D3(BJ)": 16.55, "CCSD(T)": 16.37}, "agreement": "They agree on its sign, and span 0.55 eV (3% of ωB97M-V's).", "of_which_eV": {"zero-point": -0.05, "spin–orbit": 0.01}, "dissociation_energy_of_Rh(N2)⁺_into_these_in_ωB97M-V_eV": 9.72}, {"dissociative attachment": "e⁻ + Rh(N2) → Rh⁻ + N2", "eV": {"ωB97M-V": -0.04, "PBE0-D3(BJ)": -0.04, "r²SCAN-D4": 0.02, "B2GP-PLYP-D3(BJ)": 0.02, "CCSD(T)": -0.31}, "agreement": "They leave its sign open, as one is within 0.05 eV of zero, and span 0.33 eV.", "of_which_eV": {"zero-point": -0.05, "spin–orbit": 0.0}, "dissociation_energy_of_Rh(N2)⁻_into_these_in_ωB97M-V_eV": 0.41}, {"ion pair": "e⁻ + Rh(N2) → Rh⁻ + N2⁺ + e⁻", "eV": {"ωB97M-V": 15.91, "PBE0-D3(BJ)": 15.7, "r²SCAN-D4": 15.58, "B2GP-PLYP-D3(BJ)": 15.58, "CCSD(T)": 15.23}, "agreement": "They agree on its sign, and span 0.68 eV (4% of ωB97M-V's).", "of_which_eV": {"zero-point": -0.05, "spin–orbit": 0.0}}]}], "notes": ["In ωB97M-V the lowest dissociative ionisation here is e⁻ + Rh(N2) → Rh⁺ + N2 + 2 e⁻, at 8.07 eV. It's the lowest in the other methods too."]}, "structures": [{"species": "Rh(N2)", "spin": "doublet", "⟨S²⟩_in_ωB97M-V": 0.75, "spins_relaxed": ["doublet", "quartet"], "starts_relaxed": {"by the learned potential": 18, "by DFT": 13}, "in_ωB97X-D3(BJ)": {"parts": [{"part": "Rh", "count": 1, "Hirshfeld_charge_e": 0.07, "Hirshfeld_spin": 1.02}, {"part": "N2", "count": 1, "distances_Å": {"Rh–N": 1.926}, "Hirshfeld_charge_e": -0.07, "Hirshfeld_spin": -0.03}], "zero_point_energy_eV": 0.201, "harmonic_wavenumbers_cm⁻¹": "235 237 396 2379", "atoms_Å": "Rh 0.000 0.000 0.000; N -1.582 0.519 0.969; N -2.486 0.815 1.523"}}, {"species": "Rh(N2)⁺", "spin": "triplet", "⟨S²⟩_in_ωB97M-V": 2.0, "spins_relaxed": ["singlet", "triplet"], "electronic_energies_of_other_low_spins_over_this_one_eV": {"singlet": {"ωB97M-V": 0.36, "PBE0-D3(BJ)": 0.38, "r²SCAN-D4": 0.48, "B2GP-PLYP-D3(BJ)": 0.44, "note": "This is a mixture of spins (⟨S²⟩ is 0.93 in ωB97M-V), so the pure singlet's gap may differ much. It's probably about twice as large."}}, "starts_relaxed": {"by the learned potential": 32, "by DFT": 10}, "in_ωB97X-D3(BJ)": {"parts": [{"part": "Rh", "count": 1, "Hirshfeld_charge_e": 0.82, "Hirshfeld_spin": 1.97}, {"part": "N2", "count": 1, "distances_Å": {"Rh–N": 2.122}, "Hirshfeld_charge_e": 0.18, "Hirshfeld_spin": 0.03}], "zero_point_energy_eV": 0.198, "harmonic_wavenumbers_cm⁻¹": "224 225 245 2497", "atoms_Å": "Rh 0.000 0.000 0.000; N -1.744 0.572 1.065; N -2.640 0.864 1.612"}}, {"species": "Rh(N2)⁻", "spin": "singlet", "spins_relaxed": ["singlet", "triplet"], "electronic_energies_of_other_low_spins_over_this_one_eV": {"triplet": {"ωB97M-V": 0.19, "PBE0-D3(BJ)": 0.28, "r²SCAN-D4": 0.35, "B2GP-PLYP-D3(BJ)": 0.64}}, "starts_relaxed": {"by the learned potential": 28, "by DFT": 10}, "in_ωB97X-D3(BJ)": {"parts": [{"part": "Rh", "count": 1, "Hirshfeld_charge_e": -0.65}, {"part": "N2", "count": 1, "distances_Å": {"Rh–N": 1.803}, "Hirshfeld_charge_e": -0.35}], "zero_point_energy_eV": 0.202, "harmonic_wavenumbers_cm⁻¹": "311 313 467 2174", "atoms_Å": "Rh 0.000 0.000 0.000; N -1.474 0.495 0.913; N -2.391 0.802 1.480"}}], "notes_on_the_results": {"doubts": ["ωB97M-V is 0.68 eV from CCSD(T) for e⁻ + Rh(N2) → Rh⁻ + N2⁺ + e⁻ (and over 0.35 eV for the vertical electron affinity, the anion's vertical detachment energy, the adiabatic electron affinity and 1 more threshold), so the main value is unsure.", "CCSD(T) is unsure, since its triples move it by 0.62 eV for the adiabatic electron affinity.", "The doublet of Rh lies too close to its quartet to be sure of its spin.", "In ωB97M-V, Rh(N2)⁻ at the neutral's structure is a mixture of spins (⟨S²⟩ is 0.60, against 0.00 for a pure singlet), and no energy is corrected for that."]}, "run_times": ["search over shapes, conformers and spins, with the learned potential OrbMol-v2 (3 atoms): 16 s on 4 vCPUs (AMD EPYC).", "ωB97X-D3(BJ) relaxations of a neutral species, with its vibrations, and its single points in four functionals and with spin–orbit coupling, and its ions at that structure, its Hartree–Fock orbitals and its dipole in small fields, in PySCF, 3 runs (1 to 3 atoms): 27 to 605 s each on 4 vCPUs (AMD EPYC).", "CCSD(T) in a quadruple-zeta basis, in PySCF, 6 runs (3 atoms): 80 to 241 s each on 8 vCPUs (AMD EPYC).", "search over the ions' shapes, conformers and spins, with the learned potential OrbMol-v2 (3 atoms): 29 s on 4 vCPUs (AMD EPYC).", "ωB97X-D3(BJ) relaxations of a cation, with its vibrations, and its single points in four functionals and with spin–orbit coupling, in PySCF, 3 runs (1 to 3 atoms): 27 to 397 s each on 4 vCPUs (AMD EPYC).", "ωB97X-D3(BJ) relaxations of an anion, with its vibrations, and its single points in four functionals and with spin–orbit coupling, in PySCF, 2 runs (1 to 3 atoms): 69 to 557 s each on 4 vCPUs (AMD EPYC).", "CCSD(T) in a quadruple-zeta basis, in PySCF, 5 runs (1 to 2 atoms): 12 to 63 s each on 4 vCPUs (AMD EPYC).", "ωB97X-D3(BJ) relaxations of an anion, in PySCF (2 atoms): 14 s on 4 vCPUs (AMD EPYC).", "a repeat of two charges' ωB97M-V single points, for the orbital between them, in PySCF (3 atoms): 70 s on 4 vCPUs (AMD EPYC)."]}